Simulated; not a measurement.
{"material": "perovskite SrTiO₃ with 3 Ca for Sr in 8 formula units, with its cations in a quasi-random order, stress-free", "wanted": "its permittivity, soft modes and gap, as a capacitor's dielectric", "series": ["perovskite SrTiO₃ with 3 M for Sr in 8 formula units, with its cations in a quasi-random order, stress-free: M changes", "perovskite SrTiO₃ with n times 1 Ca for Sr, with its cations in a quasi-random order, stress-free: the share changes", "perovskite ATiO₃ with 3 Ca for A in 8 formula units, with its cations in a quasi-random order, stress-free: A changes"], "method": "Plane-wave PAW DFT in VASP 6.6.1 (a patched build, r10), at 0 K and without spin, in a neutral periodic cell, Sr₅Ca₃Ti₈O₂₄. It has a cutoff of 600 eV, mostly the GW potentials, a correction for Pulay stress, and 8 k-points, moved a quarter of a step off Γ. Its cations' order is the one in that cell whose pair correlations are nearest to a random alloy's. The learned potential PET-MAD searched for distortions from 34 shaken starts, and PBEsol relaxed its lowest 3 minima and went on from the lowest. As the cell repeats, its added Ca atoms form endless sheets of sites under 4 Å apart. Each functional relaxed the atoms and the lattice itself, and went on downhill wherever a vibration at Γ was unstable, alone or with a strain, whose stiffness was taken from the learned potential. So only distortions with this cell's period were tried. Force constants are by central differences: along all 117 directions in PBEsol, and along the soft and polar ones (22 in r²SCAN+rVV10 and 21 in the LDA) in the others, with PBEsol's between the rest. Optical permittivities and Born charges are by perturbation theory, which VASP doesn't have for meta-GGAs. So each permittivity that is labelled r²SCAN+rVV10 has that functional's structure and forces, but PBEsol's optical part and Born charges on that structure. For fields of 1 MV/cm, the atoms are relaxed at fixed strain under the field's forces on their zero-field Born charges, with the symmetry that the field leaves. Gaps are on a finer mesh through Γ. A hybrid's is for the r²SCAN+rVV10 structure, as PBEsol's gap there plus the hybrid's change from it on a coarse mesh. The dielectric-dependent hybrid is PBE0 with its share of exact exchange set to 1 over PBEsol's mean optical permittivity there.", "definitions": "Permittivities are relative and at fixed strain, for one domain with classical ions at 0 K, and have no part from moving walls, hopping defects or carriers. a, b and c are the conventional axes of the ideal perovskite structure, as this cell deforms them. Where it shears them, values along a, b and c are along the three perpendicular directions that lie nearest to them. A mean is a third of the trace. A numerical range is for every force constant being 0.1 eV/Å² stiffer or softer, and a permittivity is given as over a value where a direction that carries a dipole is too flat to resolve. The permittivity between two fields is the change in electric displacement over the change in field, each applied to the relaxed cell. An axis's soft mode is the lowest transverse vibration that gives at least a tenth of the ions' permittivity along it, or else the one that gives most. Where several give about a tenth, a slight change in the forces can change which that is. A negative frequency is an imaginary one. A polar distortion is one that allows a polarisation which the ions on their ideal sites wouldn't, and may be only a dopant's off-centring. Shifts are from the nearest ideal sites, less the anions' mean shift. Their polarisation has no part from the electrons, and includes that of the atoms that move around a dopant or vacancy, which isn't ferroelectricity. Space groups hold within 0.012 Å, and coordinations are Hoppe's effective ones. A cell's framework is the bonds of the cations on Ti's sites, up to 1.3 times each one's mean length. The cell counts as its phase while it keeps most of the ideal framework's bonds, gains few others, and keeps roughly its shape, so it may be tilted, distorted, or rebuilt around a dopant.", "known_errors": ["Against measurements, where the first method is judged by marks that were set beforehand. In these checks alone, a cell with any polar distortion counts as having a 1/ε of 0, since none of the measured crystals is ferroelectric.", "1/ε of titanates and KTaO₃ at room temperature, in r²SCAN+rVV10, PBEsol and the LDA: 5 values are off by a mean 46%, 61% and 32%, or with signs −43%, −61% and −12% (mark 20%). That misses. Scored again afterwards, with each polar cell's own permittivity: 5 values are off by a mean 36%, 42% and 32%, or with signs −33%, −41% and −12%.", "1/ε of rutile, titanates and BaZrO₃ under 50 K, in r²SCAN+rVV10, PBEsol and the LDA: 6 values are off by a mean 32%, 49% and 31%, or with signs −27%, −49% and −2.7% (mark 20%). That misses.", "1/ε between undoped oxides or their axes, in r²SCAN+rVV10, PBEsol and the LDA: 20 changes are off by 23%, 24% and 26% of their mean size (mark 50%); the sign is right in 20, 20 and 20 of 20 (mark 80%). That passes. Scored again afterwards, with each polar cell's own permittivity: 20 changes are off by 24%, 26% and 26% of their mean size; the sign is right in 20, 19 and 20 of 20.", "1/ε with doping or alloying, in rutile, perovskites and MgO, where Al in rutile has only a sign, in r²SCAN+rVV10, PBEsol and the LDA: 7 changes are off by 132%, 122% and 136% of their mean size (mark 50%); the sign is right in 8, 5 and 7 of 10 (mark 80%). That misses. Scored again afterwards, with each polar cell's own permittivity: 7 changes are off by 62%, 72% and 63% of their mean size; the sign is right in 8, 6 and 7 of 10.", "Whether a crystal, alloy or strained film is ferroelectric when cold, in r²SCAN+rVV10, PBEsol and the LDA: it's right in 17, 15 and 17 of 19 (mark 80%). That passes.", "SrTiO₃'s permittivity between ±1 MV/cm at room temperature, from a fit that is probably extrapolated, and which of two directions in rutile a field lowers more, in r²SCAN+rVV10, PBEsol and the LDA: 1 value is off by 39%, 54% and 17%, or with signs 39%, 54% and 17% (mark 30%); the sign is right in 1, 1 and 1 of 1 (mark 100%). That misses.", "Undoped oxides' soft modes at room temperature, in r²SCAN+rVV10, PBEsol and the LDA: 11 values are off by a mean 17%, 27% and 15%, or with signs −14%, −27% and −9% (mark 15%). That misses.", "Undoped oxides' lattice constants at room temperature, in r²SCAN+rVV10, PBEsol and the LDA: 12 values are off by a mean 0.2%, 0.3% and 1.2%, or with signs −0.2%, −0.3% and −1.2% (mark 0.5%). That passes.", "Undoped oxides' optical permittivity, which for the first method is PBEsol's on its structure, in r²SCAN+rVV10, PBEsol and the LDA: 7 values are off by a mean 15%, 16% and 15%, or with signs 15%, 16% and 15% (mark 10%). That misses.", "Undoped oxides' gaps, mostly optical ones, in HSE06, the dielectric-dependent hybrid, r²SCAN+rVV10, PBEsol and the LDA: 18 values are off by a mean 8%, 6%, 29%, 42% and 40%, or with signs −2.6%, 3.0%, −29%, −42% and −40% (mark 10%); 11 changes are off by 38%, 20%, 38%, 48% and 43% of their mean size (mark 50%); the sign is right in 10, 11, 10, 9 and 10 of 11 (mark 80%). That passes.", "Undoped SrTiO₃ is slightly ferroelectric here in r²SCAN+rVV10 and PBEsol, but not in the LDA, so a change that undoes this can raise its permittivity. The real crystal isn't polar even when cold, because of its ions' quantum motion, which is left out here.", "A ferroelectric cell's permittivity is that of one frozen domain. So a dopant or strain that makes it more polar can lower it here, and yet raise it at room temperature, by bringing the Curie point nearer. No such permittivity has a check against measurements.", "A finer k-mesh moved a soft mode's force constant by up to 0.1 eV/Å² in rutile, anatase and SrTiO₃, which is about 3% of a permittivity of 100, and 30% of one of 1,000. Equivalent axes can differ by as much. Four cases were repeated whole on finer meshes, which moved their gaps by under 1%.", "In the first 63 repeats in Quantum ESPRESSO, with other potentials, PBEsol's 1/ε differed by a median 3%. Soft crystals differed more: KTaO₃'s permittivity was about 330 here and 2,500 there, and BaO's 109 and 75.", "A doped cell is one arrangement, and not an average over them. So the arrangement, and the cell's shape, can decide the sign of a change, and of a trend with the share.", "The learned potential slightly favours polar forms. Of the first 135 cells that were searched again from another seed, two ended lower, by 1 and 4 meV per formula unit. "], "doubts": ["Some of these results are doubtful; see the notes after them."], "static_permittivity_along_a_b_c": {"r²SCAN+rVV10": [107, 485], "PBEsol": [94.6, 183, 700], "LDA": [131, 179, 273]}, "principal_static_permittivities": {"r²SCAN+rVV10": [99.1, 202, 485], "PBEsol": [85.9, 192, 700], "LDA": [128, 181, 273]}, "optical_permittivity_along_a_b_c": {"PBEsol on the r²SCAN+rVV10 structure": [6.06, 6.21, 6.24], "PBEsol": [5.99, 6.18, 6.21], "LDA": [6.19, 6.31, 6.29]}, "along c (the most polarisable axis in PBEsol)": {"static_permittivity's_numerical_range": {"r²SCAN+rVV10": [397, 640], "PBEsol": [520, 1130], "LDA": [244, 311]}, "permittivity_between_fields_of_±1_MV_per_cm": {"r²SCAN+rVV10": 204, "PBEsol": 217, "LDA": 173}, "polarisation_gained_in_each_field_uC_per_cm2": {"r²SCAN+rVV10": [17.94, 17.94], "PBEsol": [19.11, 19.11], "LDA": [15.2, 15.2]}, "energy_stored_in_each_field_J_per_cm3": {"r²SCAN+rVV10": [6.47, 6.47], "PBEsol": [6.4, 6.4], "LDA": [6.23, 6.23]}}, "soft_mode_along_a_b_c_per_cm": {"r²SCAN+rVV10": [158, 80, 64], "PBEsol": [69, 81, 52], "LDA": [110, 88, 83]}, "its_share_of_the_ions'_permittivity": {"r²SCAN+rVV10": [0.13, 0.24, 0.85], "PBEsol": [0.12, 0.2, 0.9], "LDA": [0.13, 0.13, 0.67]}, "the_cell's_lowest_and_highest_optical_vibration_per_cm": {"PBEsol": [52, 814]}, "gap_eV": {"r²SCAN+rVV10": 2.59, "PBEsol": 2.23, "LDA": 2.21, "HSE06": 3.73, "dielectric-dependent hybrid": 3.66}, "dielectric-dependent_hybrid's_share_of_exact_exchange": 0.162, "space_group": {"r²SCAN+rVV10": "Pm, with a polar distortion", "PBEsol": "Pm, with a polar distortion", "LDA": "Pm, with a polar distortion"}, "a_b_c_A": {"r²SCAN+rVV10": [3.877, 3.875, 3.858], "PBEsol": [3.875, 3.869, 3.85], "LDA": [3.829, 3.833, 3.817]}, "angles_deg": {"r²SCAN+rVV10": [90.0, 90.0, 90.0], "PBEsol": [90.0, 90.0, 90.1], "LDA": [90.0, 90.0, 90.1]}, "volume_per_formula_unit_A3": {"r²SCAN+rVV10": 57.95, "PBEsol": 57.72, "LDA": 56.02}, "mean_polar_shift_of_Ti_along_a_b_c_A": {"r²SCAN+rVV10": [-0.075, 0.043, 0.0], "PBEsol": [-0.086, 0.049, 0.0], "LDA": [-0.056, 0.031, 0.0]}, "mean_angle_at_the_anions_that_join_octahedra_deg": {"r²SCAN+rVV10": 163.5, "PBEsol": 162.4, "LDA": 161.9}, "what_explains_them_in_r²SCAN+rVV10": {"by_element": {"Ca": {"mean_bond_A": 2.574, "shortest_bond_A": 2.413, "coordination": 9.1, "largest_shift_A": 0.23, "mean_PBEsol_born_charge_along_a_b_c_e": [2.48, 2.56, 2.46]}, "Sr": {"mean_bond_A": 2.679, "shortest_bond_A": 2.484, "coordination": 10.2, "largest_shift_A": 0.12, "mean_PBEsol_born_charge_along_a_b_c_e": [2.55, 2.53, 2.5]}, "Ti": {"mean_bond_A": 1.948, "shortest_bond_A": 1.869, "coordination": 5.9, "largest_shift_A": 0.1, "mean_PBEsol_born_charge_along_a_b_c_e": [6.72, 6.98, 7.06]}, "O": {"largest_shift_A": 0.37, "mean_PBEsol_born_charge_along_a_b_c_e": [-3.08, -3.17, -3.18]}}, "framework's_bonds": {"ideal": 48, "lost": 0, "new": 0}, "valence_edge": {"over_the_mean_potential_at_the_oxygen_cores_eV": 122.08, "elements'_shares": {"O": 0.97}}, "conduction_edge": {"over_the_mean_potential_at_the_oxygen_cores_eV": 124.67, "elements'_shares": {"Ti": 0.94}}}, "changes": {"from": "perovskite SrTiO₃, stress-free", "1000 over the mean static permittivity": {"r²SCAN+rVV10": 2.3, "PBEsol": 0.0, "LDA": 3.7, "methods_agree_on_the_sign": "too close to tell"}, "the permittivity between fields of ±1 MV/cm along the most polarisable axis": {"r²SCAN+rVV10": -35.0, "PBEsol": -50.0, "LDA": -22.0, "methods_agree_on_the_sign": "yes"}, "the gap, in eV": {"r²SCAN+rVV10": 0.21, "PBEsol": 0.11, "LDA": 0.23, "HSE06": 0.24, "dielectric-dependent hybrid": 0.24, "methods_agree_on_the_sign": "yes"}}, "r²SCAN+rVV10_structure": {"cell_A": [[7.753, -0.002, 0.0], [-0.002, 7.75, 0.0], [0.0, 0.0, 7.716]], "fractional_positions": {"Ca": "0.9796 0.0140 0.0000; 0.4869 0.0163 0.0000; 0.4840 0.5120 0.0000", "Sr": "0.0034 0.9965 0.5000; 0.9935 0.5087 0.0000; 0.0034 0.4954 0.5000; 0.5022 0.9915 0.5000; 0.5016 0.4945 0.5000", "Ti": "0.2446 0.2506 0.2472; 0.2446 0.2506 0.7528; 0.2464 0.7561 0.2459; 0.2464 0.7561 0.7541; 0.7438 0.2542 0.2462; 0.7438 0.2542 0.7538; 0.7418 0.7522 0.2466; 0.7418 0.7522 0.7534", "O": "0.2226 0.2206 0.0000; 0.0030 0.2274 0.2717; 0.2796 0.9989 0.2617; 0.2756 0.2611 0.5000; 0.0030 0.2274 0.7283; 0.2796 0.9989 0.7383; 0.2954 0.7625 0.0000; 0.0046 0.7757 0.2142; 0.2360 0.4987 0.2300; 0.2257 0.7377 0.5000; 0.0046 0.7757 0.7858; 0.2360 0.4987 0.7700; 0.7860 0.2629 0.0000; 0.5027 0.2723 0.2122; 0.7284 0.9973 0.2185; 0.7252 0.2269 0.5000; 0.5027 0.2723 0.7878; 0.7284 0.9973 0.7815; 0.7210 0.7139 0.0000; 0.5039 0.7276 0.2768; 0.7734 0.4970 0.2703; 0.7773 0.7693 0.5000; 0.5039 0.7276 0.7232; 0.7734 0.4970 0.7297"}}, "notes_on_the_results": {"doubts": ["In r²SCAN+rVV10 and PBEsol a vibration that carries a dipole is so soft that the static permittivity along c (the most polarisable axis in PBEsol) is uncertain by more than 20%.", "In r²SCAN+rVV10, PBEsol and the LDA the cell is polar, so its permittivity may be a frozen ferroelectric's, and far from that at room temperature."]}, "run_times": ["a search with the learned potential PET-MAD, 3 runs (20 to 40 atoms): 93 to 250 s each on 16 vCPUs (AMD EPYC, Intel Xeon).", "PBEsol relaxation in VASP, 4 runs (40 atoms): 371 to 493 s each on 32 vCPUs (AMD EPYC, Intel Xeon).", "PBEsol forces on displaced atoms in VASP, 8 runs (40 atoms): 1,113 to 2,203 s each on 32 vCPUs (AMD EPYC, Intel Xeon).", "r²SCAN+rVV10 relaxation in VASP (40 atoms): 892 s on 32 vCPUs (AMD EPYC).", "PBEsol permittivity and Born charges by perturbation theory in VASP, 2 runs (40 atoms): 1,821 to 2,004 s each on 32 vCPUs (AMD EPYC).", "r²SCAN+rVV10 forces on displaced atoms in VASP, 8 runs (40 atoms): 693 to 1,189 s each on 32 vCPUs (AMD EPYC, Intel Xeon).", "r²SCAN+rVV10 relaxation under constant forces in VASP, 3 runs (40 atoms): 1,309 to 1,626 s each on 32 vCPUs (AMD EPYC, Intel Xeon).", "r²SCAN+rVV10 levels on a fine mesh in VASP (40 atoms): 607 s on 32 vCPUs (AMD EPYC).", "PBEsol relaxation under constant forces in VASP, 2 runs (40 atoms): 311 to 1,231 s each on 32 vCPUs (AMD EPYC).", "PBEsol levels on a fine mesh in VASP, 2 runs (40 atoms): 461 to 673 s each on 32 vCPUs (AMD EPYC).", "LDA relaxation in VASP (40 atoms): 621 s on 32 vCPUs (AMD EPYC).", "LDA forces on displaced atoms in VASP, 4 runs (40 atoms): 127 to 794 s each on 32 vCPUs (AMD EPYC, Intel Xeon).", "LDA permittivity and Born charges by perturbation theory in VASP (40 atoms): 2,115 s on 32 vCPUs (AMD EPYC).", "LDA relaxation under constant forces in VASP (40 atoms): 561 s on 32 vCPUs (AMD EPYC).", "LDA levels on a fine mesh in VASP (40 atoms): 543 s on 32 vCPUs (Intel Xeon).", "HSE06 single point in VASP, 3 runs (20 to 40 atoms): 371 to 840 s each on 32 vCPUs (AMD EPYC, Intel Xeon).", "dielectric-dependent hybrid single point in VASP (40 atoms): 1,202 s on 32 vCPUs (AMD EPYC).", "PBEsol relaxation in VASP, 4 runs (20 atoms): 103 to 316 s each on 16 vCPUs (AMD EPYC, Intel Xeon).", "PBEsol forces on displaced atoms in VASP, 4 runs (20 atoms): 582 to 1,289 s each on 16 vCPUs (AMD EPYC).", "r²SCAN+rVV10 relaxation in VASP, 3 runs (20 atoms): 293 to 1,237 s each on 16 vCPUs (AMD EPYC).", "PBEsol permittivity and Born charges by perturbation theory in VASP, 2 runs (20 atoms): 872 to 1,308 s each on 16 vCPUs (AMD EPYC).", "r²SCAN+rVV10 forces on displaced atoms in VASP, 6 runs (20 atoms): 498 to 1,066 s each on 16 vCPUs (AMD EPYC, Intel Xeon).", "LDA relaxation in VASP, 2 runs (20 atoms): 141 to 856 s each on 16 vCPUs (AMD EPYC).", "LDA forces on displaced atoms in VASP, 4 runs (20 atoms): 135 to 623 s each on 16 vCPUs (AMD EPYC).", "PBEsol levels on a fine mesh in VASP, 2 runs (20 atoms): 107 to 176 s each on 16 vCPUs (AMD EPYC, Intel Xeon)."]}